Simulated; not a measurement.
{"series": "Guests put into the same voids of amorphous Ta₄N₅, in which only the guest changes", "guest": "V", "host": "amorphous Ta₄N₅", "what": "One extra V atom, put in turn into each cell's roomiest void and the roomiest that lies 4.5 Å or more from that, and the lowest way that was found out of the place in which it comes to rest. That can be the site of a host atom, which it has pushed away. These are single hops, often uphill or with neighbours moving too, and not a path across the film.", "method": "Plane-wave PAW DFT in our DFT code, in neutral cells at the host's own lattice, with a Gaussian smearing of 0.1 eV and no vibrational terms. r²SCAN relaxed the atoms to about 0.025 eV/Å, and ran climbing-image elastic bands to 0.06, at the one k-point (¼, ¼, ¼) and without the program's default test that a top has only one unstable direction. Its energies are single points with a search for lower electronic states, on a shifted 2×2×2 mesh, with a smooth cutoff centred on 510 eV, and are extrapolated to no smearing. PBEsol and RPBE have the same structures, scaled to the host's volume in that functional, with no relaxation or search of their own, so a very low barrier can come out negative. They start from r²SCAN's state, or for a foreign guest from V to Ni afresh, with a moment on it.", "search": "The learned potential PET-MAD-S 1.6 let the guest fall, up to six times, to any lower state that it found within 2 Å or behind a barrier under 0.3 eV. It then pulled it in up to 16 directions until it rested in a well 2 Å or more away, and relaxed up to six of those paths. r²SCAN ran up to four of the lowest. From r²SCAN's start, another learned potential then made bands to up to 32 points around the guest, and r²SCAN ran up to three of the lowest. Where r²SCAN met a lower start, both searches proposed again from there, for up to six rounds in all. r²SCAN's lowest band from the last start that moves the guest 1.8 Å or more is given, with any that ends in a well preferred.", "definitions": "The solution energy is the cell's with the guest, less the host's and that of an atom of the guest's element. Where the host relaxed to a lower state once the guest was taken out, that state is the reference (host_settled_by_eV). The barrier is the path's top over its start, and the top over the element is the sum of those two. Any settling of the glass along the path counts in its top and end. An element's reference is its crystal, relaxed in each functional: body-centred cubic V. A rate is (kT/h) exp(−barrier/kT), with that prefactor assumed, for a guest that is already at the start. It ignores the hop back, and so is no rate of diffusion. Neighbours lie within 0.45 Å of the sum of the two covalent radii. Charges and volumes are Bader's, and are null where the program warned of unstable basins at or beside the guest, and for Be, whose charges proved erratic. Moments are Hirshfeld's, and in a host that is otherwise no magnet a small one on the cell alone may be an artefact. atoms_near lists those within 3.6 Å of the guest, by their x, y and z from it in Å. band is at the one k-point, and gives each image's distance of the guest from its start in Å, and its energy in eV. Of the other bands, an unfinished one was usually stopped as too high, so its top is no saddle, and one to no well ends under 0.05 eV below its top. band's_warnings are the program's own codes. estimated_change_at_a_relaxed_volume_eV comes from the pressures and the bulk modulus, and isn't included in any value.", "lab_check": "This missed its check. It rests on three loose measurements of Cu's activation energy, with a mark of 25% on average. The last probably includes the energy of solution, and our mean top over the element is 58% under it. We found no value that we could use for amorphous Ta–N, Ta–Si–N, Ti–Si–N, W–N or a carbide. In 32 scored cases in metallic glasses the same barrier was on average 53% off, and too low in all. So these single hops' barriers and rates shouldn't be taken for those of long-range diffusion. No solution energy was checked.", "known_errors": "Sites differ, so in nitrides and carbides a case's mean solution energy has a standard error of about 0.24 eV (34% of its typical size), and its mean barrier one of 0.23 eV (18%). In other hosts those are 0.16 eV (26%) and 0.18 eV (16%). A missed path leaves a barrier too high, and a missed site leaves a solution energy too high and usually its barrier too low. A settling of the glass that no run exposed counts as binding, and leaves a solution energy too low. The later rounds of the search lowered the first round's top by over 0.1 eV in 161 of 791 voids. In 5% of hops the motion across the top is chiefly the host's, so the barrier of the guest's own step may differ. In 15 cases, a search twice as hard from another seed moved 90 solution energies by a mean of 0.24 eV (31% of their mean size): 22 down and 14 up by over 0.1 eV, and at worst by 2.0. It moved 88 barriers by a mean of 0.29 eV (22% of their mean size): 22 down and 24 up by over 0.1 eV, and at worst by 2.5. It moved those 15 cases' mean barriers by a mean of 0.16 eV (12% of their mean size). Going from the one k-point to the mesh moved 1309 barriers of voids and vacancies by a mean of 0.05 eV (5% of their mean size), and a 3×3×3 mesh then moved 16 voids' barriers by a mean of 0.02 eV (1% of their mean size). VASP's r²SCAN, on the same structures, differed from 23 barriers by a mean of 0.005 eV (0.5% of their mean size). The test of a top's order left 13 voids' barriers unchanged, 12 of them in metallic glasses. Three more, in trial cells of nitrides, gave no comparison, as the repeat found a lower start. No larger cell was tried.", "the_host": {"cells": "3 periodic cells with no surface, chosen from four or five for a low energy and no strong Bragg peak, though so small a cell can be partly ordered or demixed. Learned potentials quenched them from the melt (NEP89, under 1 GPa, at about 600 K/ps), with springs to keep hot anions from pairing. The learned PET-MAD-S 1.6 annealed each briefly and kept whichever of 330 or more local disturbances, swaps of unlike atoms among them, lowered it, and r²SCAN relaxed it to about zero stress. Such a glass can still settle further, and a deposited film can be more porous, less pure or crystalline.", "atoms_in_a_cell": {"N": 65, "Ta": 52}, "in_r²SCAN_without_spin": {"density_g_cm3": 12.26, "one_cell's_rough_bulk_modulus_GPa": 240, "states_at_the_Fermi_level_per_eV_and_atom": 0.22, "mean_Bader_charges_e": {"N": -1.66, "Ta": 2.08}}}, "over_the_voids": {"solution_energy_eV": {"count": 6, "r²SCAN's_range": [-1.01, 0.59], "r²SCAN's_standard_error": 0.22, "methods'_agreement_beyond_0.05_eV": {"on_each_member's_sign": {"agree": 3, "disagree": 3}, "on_each_pair's_order": {"agree": 12, "disagree": 1, "too_close_to_tell": 2}}}, "barrier_eV": {"count": 6, "r²SCAN's_range": [0.82, 1.79], "r²SCAN's_standard_error": 0.18, "methods'_agreement_beyond_0.05_eV": {"on_each_member's_sign": {"agree": 6, "disagree": 0}, "on_each_pair's_order": {"agree": 10, "disagree": 3, "too_close_to_tell": 2}}}, "top_over_the_element_eV": {"count": 6, "r²SCAN's_range": [0.18, 1.4], "r²SCAN's_standard_error": 0.2, "methods'_agreement_beyond_0.05_eV": {"on_each_member's_sign": {"agree": 5, "disagree": 1}, "on_each_pair's_order": {"agree": 13, "disagree": 0, "too_close_to_tell": 2}}}}, "voids": [{"cell": 1, "doubts": ["Some of these results are doubtful; see the notes after them."], "solution_energy_eV": {"PBEsol": -0.49, "RPBE": 0.14}, "barrier_eV": {"PBEsol": 0.92, "RPBE": 0.71}, "top_over_the_element_eV": {"PBEsol": 0.43, "RPBE": 0.85}, "end_over_start_eV": {"PBEsol": -0.05, "RPBE": -0.21}, "log10_of_the_hop's_rate_per_s": {"100 °C": {"r²SCAN": 0.4, "PBEsol": 0.4, "RPBE": 3.3, "spread": 2.9}, "400 °C": {"r²SCAN": 6.2, "PBEsol": 6.2, "RPBE": 7.8, "spread": 1.6}}, "in_r²SCAN": {"start's_distance_from_the_void_Å": 0.2, "at_the_start": {"neighbours": {"N": {"count": 6, "shortest_Å": 2.02, "mean_Å": 2.21}, "Ta": {"count": 10, "shortest_Å": 2.77, "mean_Å": 3.07}}, "charge_e": 1.4, "volume_Å³": 9.1, "moment_μB": 1.5, "cell's_moment_μB": 1.9, "moment's_size_in_each_method_μB": {"r²SCAN": 1.5, "PBEsol": 0.9, "RPBE": 1.2}, "atoms_near": "N -1.23 -0.87 1.34; N -0.89 1.73 0.64; N -0.24 0.81 -1.99; N 1.38 0.05 1.83; N -0.67 -1.91 -1.23; N 2.01 1.19 -0.45; Ta 0.96 2.36 1.06; N 1.86 -1.81 -1.10; Ta -2.03 -0.25 -1.97; Ta -2.65 0.70 0.88; Ta 2.76 -0.69 0.49; Ta 0.75 -0.92 -2.71; Ta -0.43 -0.03 3.03; Ta -1.23 2.56 -1.16; Ta -2.11 -2.40 0.24; N -3.27 -0.71 -0.45; Ta 1.42 2.23 -2.14"}, "host_atoms_displaced_over_1_Å_at_the_start": {}, "rise_in_the_cell's_pressure_on_insertion_GPa": 0.21, "estimated_change_at_a_relaxed_volume_eV": {"solution_energy": 0.0, "barrier": -0.01}, "at_the_top": {"neighbours": {"N": {"count": 4, "shortest_Å": 1.98, "mean_Å": 2.13}, "Ta": {"count": 7, "shortest_Å": 2.51, "mean_Å": 2.98}}, "charge_e": 1.15, "volume_Å³": 10.7, "moment_μB": 0.0, "atoms_near": "N -1.66 0.56 0.92; N 1.41 -0.09 -1.57; N -1.12 -0.44 -1.74; N 0.95 1.60 1.40; Ta -0.02 -2.24 -1.13; Ta 2.37 0.98 0.05; N 0.23 -2.53 0.98; Ta -2.60 -0.89 -0.23; Ta -0.88 1.45 2.55; Ta 0.27 0.72 -3.15; N -0.09 -0.34 3.25; Ta 2.28 -2.32 0.71; Ta 1.88 0.34 2.82; N 1.67 2.82 -0.94; N -1.91 -2.93 -0.60; N -1.48 3.24 0.19"}, "moving_most_across_the_top": "the guest", "at_the_end": {"neighbours": {"N": {"count": 4, "shortest_Å": 1.94, "mean_Å": 2.08}, "Ta": {"count": 7, "shortest_Å": 2.6, "mean_Å": 2.8}}, "charge_e": 1.03, "volume_Å³": 10.4, "moment_μB": 0.5, "cell's_moment_μB": 0.7, "moment's_size_in_each_method_μB": {"r²SCAN": 0.5, "PBEsol": 0.0, "RPBE": 0.0}}, "jump_Å": 2.62, "neighbours_left_behind": 10, "other_atoms_that_moved_over_1_Å": [], "band": [[0.0, 0.0], [0.4, 0.27], [1.1, 0.69], [1.7, 0.93], [2.0, 0.69], [2.4, 0.21], [2.6, -0.14]], "other_bands'_tops_eV": ["0.93", "3.58 (unfinished)", "3.63 (unfinished)"], "moved_with_spin": true, "rise_in_the_cell's_pressure_from_start_to_top_GPa": 0.63}, "notes_on_the_results": {"doubts": ["The guest's searched moment is over 1 μB from its moment under the settings in which the atoms were moved."]}}, {"cell": 1, "solution_energy_eV": {"r²SCAN": -1.01, "PBEsol": -1.25, "RPBE": -0.68}, "barrier_eV": {"r²SCAN": 1.79, "PBEsol": 1.85, "RPBE": 1.87}, "top_over_the_element_eV": {"r²SCAN": 0.78, "PBEsol": 0.6, "RPBE": 1.19}, "end_over_start_eV": {"r²SCAN": 1.7, "PBEsol": 1.8, "RPBE": 1.76}, "log10_of_the_hop's_rate_per_s": {"100 °C": {"r²SCAN": -11.3, "PBEsol": -12.1, "RPBE": -12.4, "spread": 1.1}, "400 °C": {"r²SCAN": -0.2, "PBEsol": -0.7, "RPBE": -0.9, "spread": 0.7}}, "host_settled_by_eV": {"r²SCAN": 0.05}, "in_r²SCAN": {"start's_distance_from_the_void_Å": 1.4, "at_the_start": {"neighbours": {"N": {"count": 5, "shortest_Å": 1.92, "mean_Å": 2.03}, "Ta": {"count": 8, "shortest_Å": 2.67, "mean_Å": 3.02}}, "charge_e": 1.41, "volume_Å³": 9.2, "moment_μB": 0.7, "cell's_moment_μB": 0.7, "moment's_size_in_each_method_μB": {"r²SCAN": 0.7, "PBEsol": 0.0, "RPBE": 0.0}}, "host_atoms_displaced_over_1_Å_at_the_start": {}, "rise_in_the_cell's_pressure_on_insertion_GPa": 0.92, "estimated_change_at_a_relaxed_volume_eV": {"solution_energy": -0.03, "barrier": 0.03}, "at_the_top": {"neighbours": {"N": {"count": 5, "shortest_Å": 2.06, "mean_Å": 2.26}, "Ta": {"count": 6, "shortest_Å": 2.77, "mean_Å": 2.88}}, "charge_e": 1.24, "volume_Å³": 11.0, "moment_μB": 2.0, "cell's_moment_μB": 2.4, "moment's_size_in_each_method_μB": {"r²SCAN": 2.0, "PBEsol": 0.6, "RPBE": 1.5}, "atoms_near": "N -0.20 -2.04 -0.24; N 1.86 -0.92 0.58; N -0.03 2.16 -0.60; N 0.67 -0.15 -2.30; N -1.65 -0.88 1.55; Ta 1.41 -1.82 -1.55; Ta -2.19 1.73 -0.30; Ta 0.01 -2.16 1.87; Ta 2.62 1.04 0.66; Ta -2.25 -1.82 -0.31; N 1.35 1.74 2.03; Ta -0.13 1.59 -2.60; N -1.60 2.00 1.75; N -3.19 -0.08 -0.59; N 2.70 1.36 -1.33"}, "moving_most_across_the_top": "the guest", "at_the_end": {"neighbours": {"N": {"count": 4, "shortest_Å": 2.1, "mean_Å": 2.14}, "Ta": {"count": 6, "shortest_Å": 2.68, "mean_Å": 2.91}}, "charge_e": 1.24, "volume_Å³": 11.0, "moment_μB": 1.8, "cell's_moment_μB": 2.1, "moment's_size_in_each_method_μB": {"r²SCAN": 1.8, "PBEsol": 1.1, "RPBE": 1.4}}, "jump_Å": 2.75, "neighbours_left_behind": 10, "other_atoms_that_moved_over_1_Å": [], "band": [[0.0, 0.0], [0.2, 0.18], [0.5, 0.4], [1.0, 0.57], [1.4, 0.66], [1.6, 0.93], [2.0, 1.47], [2.5, 1.72], [2.8, 1.64]], "other_bands'_tops_eV": ["2.49 (unfinished)", "3.06 (unfinished)"], "proposed_paths_that_gave_no_band": 1, "moved_with_spin": true, "rise_in_the_cell's_pressure_from_start_to_top_GPa": -0.83}}, {"cell": 2, "doubts": ["Some of these results are doubtful; see the notes after them."], "solution_energy_eV": {"r²SCAN": -0.36, "PBEsol": -0.4, "RPBE": 0.07}, "barrier_eV": {"r²SCAN": 1.76, "PBEsol": 1.47, "RPBE": 1.27}, "top_over_the_element_eV": {"r²SCAN": 1.4, "PBEsol": 1.07, "RPBE": 1.34}, "end_over_start_eV": {"r²SCAN": 0.59, "PBEsol": 0.17, "RPBE": 0.09}, "log10_of_the_hop's_rate_per_s": {"100 °C": {"r²SCAN": -10.9, "PBEsol": -7.0, "RPBE": -4.3, "spread": 6.6}, "400 °C": {"r²SCAN": 0.0, "PBEsol": 2.1, "RPBE": 3.6, "spread": 3.6}}, "host_settled_by_eV": {"r²SCAN": 0.7}, "in_r²SCAN": {"start's_distance_from_the_void_Å": 0.6, "at_the_start": {"neighbours": {"N": {"count": 4, "shortest_Å": 2.0, "mean_Å": 2.12}, "Ta": {"count": 9, "shortest_Å": 2.79, "mean_Å": 3.09}}, "charge_e": 1.25, "volume_Å³": 10.8, "moment_μB": 1.7, "cell's_moment_μB": 1.9, "moment's_size_in_each_method_μB": {"r²SCAN": 1.7, "PBEsol": 1.0, "RPBE": 1.3}}, "host_atoms_displaced_over_1_Å_at_the_start": {"Ta": 1}, "rise_in_the_cell's_pressure_on_insertion_GPa": 0.33, "estimated_change_at_a_relaxed_volume_eV": {"solution_energy": 0.0, "barrier": -0.06}, "at_the_top": {"neighbours": {"N": {"count": 3, "shortest_Å": 1.76, "mean_Å": 1.86}, "Ta": {"count": 9, "shortest_Å": 2.55, "mean_Å": 3.16}}, "charge_e": 1.32, "volume_Å³": 10.7, "moment_μB": 1.0, "cell's_moment_μB": 1.1, "moment's_size_in_each_method_μB": {"r²SCAN": 1.0, "PBEsol": 0.6, "RPBE": 0.8}, "atoms_near": "N 1.58 -0.60 -0.51; N -1.04 1.57 0.16; N -0.97 -1.37 0.94; Ta -1.09 1.16 -1.99; Ta 1.13 -2.49 0.34; Ta -2.54 0.24 1.11; N -2.25 -0.78 -1.78; Ta 1.68 0.13 -2.72; N 1.24 -1.96 2.31; N -0.22 -3.01 -1.30; Ta 0.19 3.09 1.16; Ta -0.53 -1.23 3.06; Ta -0.76 -1.62 -2.86; N 0.46 1.93 -2.84; N 2.06 2.19 1.74; N 2.88 1.30 -1.51; Ta -2.36 -2.66 0.12"}, "moving_most_across_the_top": "the guest", "at_the_end": {"neighbours": {"N": {"count": 5, "shortest_Å": 1.78, "mean_Å": 2.03}, "Ta": {"count": 6, "shortest_Å": 2.5, "mean_Å": 2.78}}, "charge_e": 1.4, "volume_Å³": 8.1, "moment_μB": 0.0}, "jump_Å": 2.14, "neighbours_left_behind": 7, "other_atoms_that_moved_over_1_Å": [], "band": [[0.0, 0.0], [0.1, 0.12], [0.2, 0.49], [0.7, 1.42], [1.2, 1.82], [1.7, 1.22], [2.1, 0.84], [2.1, 0.62]], "other_bands'_tops_eV": ["1.82", "1.82", "1.91", "1.94", "2.00 (unfinished)", "2.69 (unfinished)"], "moved_with_spin": true, "rise_in_the_cell's_pressure_from_start_to_top_GPa": 1.84}, "notes_on_the_results": {"doubts": ["The host settled by 0.7 eV around this guest, so its cell is no longer quite the one that other guests met."]}}, {"cell": 2, "doubts": ["Some of these results are doubtful; see the notes after them."], "solution_energy_eV": {"r²SCAN": 0.59, "PBEsol": 0.38, "RPBE": 0.7}, "barrier_eV": {"r²SCAN": 0.82, "PBEsol": 0.87, "RPBE": 0.83}, "top_over_the_element_eV": {"r²SCAN": 1.4, "PBEsol": 1.26, "RPBE": 1.54}, "end_over_start_eV": {"r²SCAN": 0.7, "PBEsol": 0.54, "RPBE": 0.7}, "log10_of_the_hop's_rate_per_s": {"100 °C": {"r²SCAN": 1.8, "PBEsol": 1.1, "RPBE": 1.6, "spread": 0.7}, "400 °C": {"r²SCAN": 7.0, "PBEsol": 6.6, "RPBE": 6.9, "spread": 0.4}}, "host_settled_by_eV": {"r²SCAN": 0.6}, "in_r²SCAN": {"start's_distance_from_the_void_Å": 2.2, "at_the_start": {"neighbours": {"N": {"count": 3, "shortest_Å": 1.87, "mean_Å": 1.91}, "Ta": {"count": 8, "shortest_Å": 2.65, "mean_Å": 3.03}}, "charge_e": 1.13, "volume_Å³": 11.2, "moment_μB": 0.0}, "host_atoms_displaced_over_1_Å_at_the_start": {"Ta": 2}, "rise_in_the_cell's_pressure_on_insertion_GPa": 1.4, "estimated_change_at_a_relaxed_volume_eV": {"solution_energy": -0.04, "barrier": 0.02}, "at_the_top": {"neighbours": {"N": {"count": 3, "shortest_Å": 1.95, "mean_Å": 2.14}, "Ta": {"count": 8, "shortest_Å": 2.73, "mean_Å": 3.02}}, "charge_e": 0.99, "volume_Å³": 11.8, "moment_μB": 1.7, "cell's_moment_μB": 1.8, "moment's_size_in_each_method_μB": {"r²SCAN": 1.7, "PBEsol": 0.8, "RPBE": 1.2}}, "moving_most_across_the_top": "the guest", "at_the_end": {"neighbours": {"N": {"count": 5, "shortest_Å": 2.12, "mean_Å": 2.24}, "Ta": {"count": 8, "shortest_Å": 2.47, "mean_Å": 2.88}}, "charge_e": 0.95, "volume_Å³": 10.5, "moment_μB": 0.0}, "jump_Å": 2.35, "neighbours_left_behind": 6, "other_atoms_that_moved_over_1_Å": [], "band": [[0.0, 0.0], [0.3, 0.43], [0.9, 0.65], [1.2, 0.8], [1.6, 0.81], [1.9, 0.77], [2.1, 0.74], [2.4, 0.72]], "other_bands'_tops_eV": ["1.18", "1.22", "1.63", "1.97 (unfinished)", "1.98 (unfinished)", "2.29 (unfinished)"], "moved_with_spin": true, "rise_in_the_cell's_pressure_from_start_to_top_GPa": -0.42}, "notes_on_the_results": {"doubts": ["The host settled by 0.6 eV around this guest, so its cell is no longer quite the one that other guests met."]}}, {"cell": 3, "solution_energy_eV": {"r²SCAN": -0.47, "PBEsol": -0.49, "RPBE": 0.12}, "barrier_eV": {"r²SCAN": 1.07, "RPBE": 0.74}, "top_over_the_element_eV": {"r²SCAN": 0.6, "PBEsol": 0.45, "RPBE": 0.86}, "end_over_start_eV": {"r²SCAN": 0.42, "PBEsol": -0.04, "RPBE": 0.06}, "log10_of_the_hop's_rate_per_s": {"100 °C": {"r²SCAN": -1.5, "PBEsol": 0.3, "RPBE": 2.8, "spread": 4.3}, "400 °C": {"r²SCAN": 5.1, "PBEsol": 6.2, "RPBE": 7.6, "spread": 2.5}}, "host_settled_by_eV": {"r²SCAN": 0.21}, "in_r²SCAN": {"start's_distance_from_the_void_Å": 0.4, "at_the_start": {"neighbours": {"N": {"count": 6, "shortest_Å": 2.06, "mean_Å": 2.25}, "Ta": {"count": 8, "shortest_Å": 2.85, "mean_Å": 3.17}}, "charge_e": 1.48, "volume_Å³": 9.9, "moment_μB": 1.9, "cell's_moment_μB": 2.0, "moment's_size_in_each_method_μB": {"r²SCAN": 1.9, "PBEsol": 1.3, "RPBE": 1.5}}, "host_atoms_displaced_over_1_Å_at_the_start": {"Ta": 1}, "rise_in_the_cell's_pressure_on_insertion_GPa": -0.29, "estimated_change_at_a_relaxed_volume_eV": {"solution_energy": 0.0, "barrier": -0.05}, "at_the_top": {"neighbours": {"N": {"count": 3, "shortest_Å": 2.02, "mean_Å": 2.07}, "Ta": {"count": 7, "shortest_Å": 2.76, "mean_Å": 3.01}}, "charge_e": 1.2, "volume_Å³": 11.9, "moment_μB": 1.9, "cell's_moment_μB": 2.2, "moment's_size_in_each_method_μB": {"r²SCAN": 1.9, "PBEsol": 1.5, "RPBE": 1.7}, "atoms_near": "N 0.33 1.98 -0.20; N -1.10 -1.11 -1.31; N 1.65 -0.26 1.36; Ta -1.46 1.92 -1.35; Ta 2.13 1.60 0.87; Ta 0.56 -1.89 2.01; N -2.67 0.97 0.02; Ta -0.64 -2.88 -0.47; Ta 0.25 -0.80 -2.89; N -1.48 -2.19 1.45; N 1.37 -2.69 -0.04; Ta 1.38 1.78 -2.02; N 2.12 0.00 -2.47"}, "moving_most_across_the_top": "the guest", "at_the_end": {"neighbours": {"N": {"count": 5, "shortest_Å": 2.04, "mean_Å": 2.19}, "Ta": {"count": 8, "shortest_Å": 2.71, "mean_Å": 2.92}}, "charge_e": 1.21, "volume_Å³": 10.3, "moment_μB": 1.3, "cell's_moment_μB": 1.2, "moment's_size_in_each_method_μB": {"r²SCAN": 1.3, "PBEsol": 0.0, "RPBE": 0.7}}, "jump_Å": 2.12, "neighbours_left_behind": 7, "other_atoms_that_moved_over_1_Å": [], "band": [[0.0, 0.0], [0.2, 0.08], [0.4, 0.29], [0.7, 0.75], [1.1, 1.07], [1.5, 0.95], [1.9, 0.72], [2.1, 0.56]], "other_bands'_tops_eV": ["1.07", "2.67", "2.28 (unfinished)", "2.61 (unfinished)"], "moved_with_spin": true, "rise_in_the_cell's_pressure_from_start_to_top_GPa": 1.48}}, {"cell": 3, "solution_energy_eV": {"r²SCAN": -0.7, "PBEsol": -0.64, "RPBE": -0.25}, "barrier_eV": {"r²SCAN": 0.87, "PBEsol": 0.42, "RPBE": 0.6}, "top_over_the_element_eV": {"r²SCAN": 0.18, "PBEsol": -0.22, "RPBE": 0.36}, "end_over_start_eV": {"r²SCAN": 0.81, "PBEsol": 0.29, "RPBE": 0.47}, "log10_of_the_hop's_rate_per_s": {"100 °C": {"r²SCAN": 1.1, "PBEsol": 7.2, "RPBE": 4.7, "spread": 6.1}, "400 °C": {"r²SCAN": 6.6, "PBEsol": 10.0, "RPBE": 8.6, "spread": 3.4}}, "in_r²SCAN": {"start's_distance_from_the_void_Å": 1.1, "at_the_start": {"neighbours": {"N": {"count": 6, "shortest_Å": 1.99, "mean_Å": 2.16}, "Ta": {"count": 7, "shortest_Å": 2.73, "mean_Å": 3.01}}, "charge_e": 1.51, "volume_Å³": 8.8, "moment_μB": 1.6, "cell's_moment_μB": 2.1, "moment's_size_in_each_method_μB": {"r²SCAN": 1.6, "PBEsol": 0.9, "RPBE": 1.3}, "atoms_near": "N 1.17 0.63 -1.48; N -0.50 -1.79 -0.84; N -1.56 0.59 -1.25; N -0.60 -0.53 2.01; N 1.85 -0.83 0.81; N -0.32 2.47 0.03; Ta -0.07 -0.76 -2.62; Ta -2.13 1.65 0.64; Ta 1.29 0.11 2.46; Ta -2.58 -1.33 -1.03; Ta 0.39 2.52 -1.91; Ta 1.70 -2.75 -0.28; Ta 3.26 -0.10 -0.46; N 0.98 2.13 2.33; N 2.61 -1.42 -1.93; N 0.32 -3.38 1.11"}, "host_atoms_displaced_over_1_Å_at_the_start": {"N": 1}, "rise_in_the_cell's_pressure_on_insertion_GPa": 0.52, "estimated_change_at_a_relaxed_volume_eV": {"solution_energy": 0.0, "barrier": -0.01}, "at_the_top": {"neighbours": {"N": {"count": 5, "shortest_Å": 1.94, "mean_Å": 2.18}, "Ta": {"count": 8, "shortest_Å": 2.6, "mean_Å": 2.99}}, "charge_e": 1.32, "volume_Å³": 9.8, "moment_μB": 1.3, "cell's_moment_μB": 1.5, "moment's_size_in_each_method_μB": {"r²SCAN": 1.3, "PBEsol": 0.0, "RPBE": 0.8}}, "moving_most_across_the_top": "the guest", "at_the_end": {"neighbours": {"N": {"count": 5, "shortest_Å": 1.92, "mean_Å": 2.13}, "Ta": {"count": 8, "shortest_Å": 2.54, "mean_Å": 2.99}}, "charge_e": 1.29, "volume_Å³": 9.4, "moment_μB": 0.0}, "jump_Å": 2.24, "neighbours_left_behind": 5, "other_atoms_that_moved_over_1_Å": ["N 1.3"], "band": [[0.0, 0.0], [0.2, 0.3], [0.3, 0.37], [0.6, 0.42], [1.1, 0.58], [1.5, 0.68], [2.0, 0.86], [2.2, 0.8]], "other_bands'_tops_eV": ["0.86", "1.89 (unfinished)", "2.21 (unfinished)"], "moved_with_spin": true, "rise_in_the_cell's_pressure_from_start_to_top_GPa": 0.39}}], "run_times": ["a search for paths on the learned potential PET-MAD-S 1.6 (118 atoms): 6,393 s on 16 vCPUs (AMD EPYC).", "r²SCAN relaxations and elastic bands in our DFT code, for a guest in a void, 10 runs (118 atoms): 2,743 to 16,269 s each on 16 vCPUs (AMD EPYC, Intel Xeon, Intel Xeon 6975P-C).", "searches for saddles and their ends with a learned potential, and not DFT, 9 runs (118 atoms): 63 to 153 s each on one shared H100.", "searches for lower electronic states, and single points in r²SCAN, PBEsol and RPBE, in our DFT code, 9 runs (117 to 118 atoms): 41 to 128 s each on one H100.", "searches for lower electronic states, and single points in r²SCAN, PBEsol and RPBE, in our DFT code, 3 runs (117 to 118 atoms): 1,564 to 4,974 s each on 16 vCPUs (AMD EPYC 9755, Intel Xeon).", "r²SCAN relaxations and elastic bands in our DFT code, for a guest in a void, 8 runs (118 atoms): 190 to 373 s each on one H100.", "a search for paths on the learned potential PET-MAD-S 1.6, 3 runs (118 atoms): 1,360 to 2,451 s each on 4 vCPUs (AMD EPYC, Intel Xeon).", "r²SCAN relaxation of an element's crystal in our DFT code (1 atoms): 10 s on 8 vCPUs (AMD EPYC).", "PBEsol relaxation of an element's crystal in our DFT code (1 atoms): 8 s on 8 vCPUs (AMD EPYC).", "RPBE relaxation of an element's crystal in our DFT code (1 atoms): 8 s on 8 vCPUs (AMD EPYC).", "searches for lower electronic states, and single points in r²SCAN, PBEsol and RPBE, in our DFT code (117 atoms): 42 s on one H200."]}